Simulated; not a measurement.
{"material": "amorphous SiO₂/largely crystalline HfO₂ with an oxide layer of 75% Sc and 25% Ti", "family": "dipole layers between amorphous silica and largely crystalline hafnia", "design": {"dopant": "Ti", "codopant": "Sc", "share": 75}, "added_cations_1e14_per_cm2": {"Sc": 5.44, "Ti": 1.81}, "method": "Learned potentials made this structure. NEP89 quenched the two films, and PET-MAD relaxed them, and then, with every mass set to 25 u, melted the middle of the stack at 5000 K, held it at 3200 K for 4.5 ps, cooled it to 1400 K in 9 ps and then to 100 K, and relaxed it. r²SCAN at 500 eV (PAW, Γ point, dipole correction) then relaxed it for up to 12 steps, towards 0.12 eV/Å. Atoms tagged 0 stayed where the potentials put them, and those tagged 2 moved as one body. The undoped stacks' and crystalline oxides' values were calculated beforehand in the DFT code, with the same PAW files. A threshold shift is the vacuum step of a blank, which is the same stack with a layer of HfO₂, less this stack's.", "check_against_measurements": "This method missed its check: for six elements, differences between mean shifts were 0.32 V off, where 0.25 was allowed and predicting no change gives 0.44. That supports a large change's direction, and not its size. The other quantities are unchecked. Measured with Sc alone, in other stacks: −0.05 V for a whole film of its oxide, with fixed charge taken out (Adachi et al., ECS Transactions 11(4), 157, 2007). Measured with Ti alone, in other stacks: about +0.25 V for 1 nm of its oxide (Maeng et al., Applied Physics Letters 96, 082905, 2010).", "limits": "There is no silicon channel, gate metal or fixed charge, and the layer was put at the interface by hand. The potentials have no explicit long-range electrostatics. PET-MAD's energies favour large dipoles more than r²SCAN's do, so it probably exaggerates differences between layers. The slab's free faces can set its gap. The melt's height is fixed by an assumed volume for each oxide, which the added thickness mostly repeats.", "note": "This is one small glass. Its step scatters from glass to glass by 0.6 to 1.2 V, depending on the layer, so only the mean of many is a prediction. A state's shares are as the DFT code divides it among the atoms, and another division would give other shares.", "zero_of_the_shifts": "The blank only adds HfO₂ to HfO₂, which should shift nothing, yet its vacuum step lies 0.26 ± 0.05 V from that of the stack with no layer, for an unknown cause. So the zero of these shifts is unsure by about that much, and those from the blank were mostly more negative than the measured ones. This layer's mean shift is negative from the blank and positive from the stack with no layer, so the calculation doesn't show which way it moves a threshold.", "threshold_shift_of_all_cells_V": {"mean": -0.134, "standard_error": 0.06, "cells": 128, "mean_from_the_stack_with_no_layer": 0.131}, "r2SCAN": {"vacuum_step_hafnia_less_silica_eV": -1.026, "slab_gap_eV": 3.006, "highest_filled_state_shares": {"O": 0.93, "Si": 0.01, "Hf": 0.02, "Sc": 0.03, "Ti": 0.01}, "lowest_empty_state_shares": {"O": 0.21, "Si": 0.0, "Hf": 0.05, "Sc": 0.0, "Ti": 0.74}, "threshold_shift_V": 0.252, "largest_force_left_eV_per_angstrom": 0.258, "dopants": {"Sc": {"effective_coordination_number": 4.87, "oxygen_bond_angstrom": 2.071, "share_of_its_oxygens_on_Si": 0.64, "share_of_its_oxygens_on_Hf": 0.32}, "Ti": {"effective_coordination_number": 4.68, "oxygen_bond_angstrom": 1.909, "share_of_its_oxygens_on_Si": 0.3, "share_of_its_oxygens_on_Hf": 0.6}}, "Si_O_Si_bridges": 40, "oxygens_on_one_Si": 16, "O_O_bonds": 0}, "structure_from_the_learned_potentials": {"cell_angstrom": [10.5, 10.5, 29.0], "elements": "O O O O O O Si O O O O Si O Si O O O O O O Si Si O O O Si O O Si Si O O Si O O O Si Si O O O Si O Si O Si O O O O O Si Si Si O O Si Si O Si O Si O Si O O O Si O O O Si O O O Hf O O O Hf Hf Hf O O O Hf Hf O O O O O O O O O O O Hf O O Hf O Hf O Hf O O Hf Hf O O Hf O O Hf Hf Hf O O O O O Hf Hf Hf O O O O O O Hf O O O Hf Hf O O Hf Hf O O O Sc Ti O Ti O Sc Sc O O O Sc O O O O Sc O O Sc O", "tags": "100011010110110101000100011010111101001101001011100110001101101100100010121122221211212212122221111112212112212121122112222121111212211211122212111111111111111111111", "positions_angstrom": [[1.743, 3.165, 13.094], [0.661, 9.747, 8.288], [6.392, 0.08, 6.023], [7.056, 6.276, 7.913], [8.636, 10.189, 14.146], [6.756, 4.085, 9.746], [3.548, 4.322, 8.535], [2.311, 0.597, 15.07], [1.014, 5.761, 5.665], [8.367, 9.976, 10.541], [1.528, 4.999, 14.945], [2.032, 4.522, 5.964], [1.484, 8.695, 14.376], [6.83, 10.154, 9.991], [0.21, 8.219, 6.17], [1.496, 9.847, 10.798], [8.786, 9.761, 7.013], [3.541, 5.504, 9.632], [6.623, 9.384, 8.438], [3.448, 2.837, 9.182], [7.683, 5.137, 8.844], [3.174, 5.108, 14.855], [4.848, 4.446, 7.566], [6.923, 8.059, 6.088], [3.56, 4.6, 5.312], [10.188, 6.462, 9.626], [9.145, 7.422, 14.843], [0.083, 6.417, 8.077], [1.906, 9.524, 9.306], [8.781, 2.547, 8.038], [2.889, 7.238, 11.593], [3.965, 5.997, 15.926], [7.738, 6.604, 14.807], [9.354, 1.423, 17.848], [0.452, 0.403, 5.91], [3.937, 8.883, 15.478], [10.4, 6.648, 6.466], [6.131, 1.59, 6.591], [1.037, 5.94, 10.34], [9.798, 4.044, 13.478], [1.228, 3.154, 5.515], [3.342, 3.459, 13.153], [7.602, 1.926, 7.15], [0.953, 1.858, 6.476], [9.903, 7.956, 10.152], [5.069, 4.354, 5.959], [8.784, 5.702, 9.907], [5.83, 9.62, 11.171], [8.683, 2.261, 9.636], [2.431, 1.623, 7.086], [10.278, 2.245, 7.53], [2.804, 9.672, 14.618], [7.365, 2.734, 10.49], [3.51, 1.493, 8.278], [5.62, 2.829, 5.639], [5.017, 1.381, 7.744], [0.684, 3.718, 14.232], [8.179, 3.8, 13.484], [8.871, 6.285, 5.98], [2.524, 6.664, 10.163], [4.238, 2.49, 12.316], [7.275, 6.494, 6.321], [2.441, 7.968, 9.127], [9.118, 8.717, 11.336], [2.263, 4.556, 7.576], [8.531, 4.134, 7.906], [6.452, 1.335, 10.299], [10.399, 9.663, 6.843], [6.222, 5.468, 5.566], [3.064, 0.186, 9.087], [7.919, 8.002, 12.122], [7.186, 9.444, 6.902], [7.348, 9.118, 19.759], [4.004, 10.161, 23.675], [4.018, 9.116, 19.701], [9.176, 8.019, 19.577], [9.24, 2.514, 21.674], [7.5, 7.721, 23.63], [7.506, 10.164, 23.678], [5.751, 3.762, 23.258], [5.796, 2.843, 19.589], [7.503, 1.104, 22.153], [7.573, 3.852, 19.717], [7.769, 1.342, 19.986], [4.001, 2.468, 23.625], [0.473, 10.392, 18.173], [4.006, 6.348, 22.152], [9.253, 10.484, 21.864], [4.37, 1.272, 16.481], [4.0, 4.912, 23.683], [0.502, 9.066, 19.745], [2.246, 2.508, 21.673], [0.506, 4.908, 23.688], [9.248, 7.762, 21.672], [5.755, 10.485, 21.861], [0.609, 3.96, 19.661], [5.786, 1.187, 18.52], [9.159, 9.374, 18.093], [2.263, 2.672, 19.502], [7.445, 6.568, 19.869], [9.331, 4.229, 17.96], [5.756, 9.013, 23.25], [5.749, 2.512, 21.67], [5.31, 7.688, 16.212], [7.501, 4.913, 23.687], [9.34, 2.728, 19.476], [10.404, 10.167, 16.023], [0.496, 2.466, 23.628], [9.25, 3.763, 23.262], [5.669, 8.0, 19.563], [5.755, 5.232, 21.868], [3.792, 1.301, 19.944], [7.503, 6.352, 22.158], [3.932, 6.56, 20.003], [7.208, 6.205, 16.301], [2.257, 9.01, 23.251], [0.507, 6.346, 22.155], [7.534, 0.131, 18.324], [2.037, 6.334, 18.164], [2.262, 7.757, 21.666], [7.496, 2.47, 23.631], [4.01, 7.719, 23.623], [9.254, 5.236, 21.875], [2.251, 7.951, 19.507], [4.003, 1.099, 22.15], [3.926, 5.214, 18.323], [0.421, 6.578, 20.065], [9.391, 6.631, 18.113], [0.489, 1.35, 19.928], [0.511, 7.716, 23.622], [3.339, 9.824, 13.052], [2.254, 5.23, 21.865], [9.254, 9.015, 23.255], [5.802, 0.457, 13.663], [7.346, 0.672, 16.335], [0.504, 10.157, 23.681], [7.603, 5.32, 18.213], [3.981, 0.138, 18.199], [3.992, 3.872, 19.845], [2.251, 10.482, 21.862], [0.502, 1.098, 22.155], [2.252, 3.762, 23.258], [2.106, 1.27, 17.952], [5.756, 7.761, 21.666], [6.527, 7.759, 14.531], [5.977, 1.581, 15.306], [0.357, 5.484, 18.56], [7.61, 5.307, 13.826], [10.016, 9.032, 14.545], [2.619, 3.759, 17.688], [1.798, 8.668, 12.276], [9.177, 1.281, 15.653], [7.762, 2.732, 14.65], [10.233, 8.953, 12.531], [2.255, 9.292, 17.932], [4.627, 0.534, 12.077], [5.389, 6.72, 18.003], [3.656, 3.441, 14.882], [0.421, 2.624, 15.396], [7.682, 3.171, 12.035], [6.966, 9.309, 13.211], [5.695, 9.195, 17.636], [5.77, 4.196, 17.989], [2.527, 2.176, 16.17], [3.57, 5.102, 13.249]]}, "structure_after_r2SCAN": {"cell_angstrom": [10.5, 10.5, 29.0], "elements": "O O O O O O Si O O O O Si O Si O O O O O O Si Si O O O Si O O Si Si O O Si O O O Si Si O O O Si O Si O Si O O O O O Si Si Si O O Si Si O Si O Si O Si O O O Si O O O Si O O O Hf O O O Hf Hf Hf O O O Hf Hf O O O O O O O O O O O Hf O O Hf O Hf O Hf O O Hf Hf O O Hf O O Hf Hf Hf O O O O O Hf Hf Hf O O O O O O Hf O O O Hf Hf O O Hf Hf O O O Sc Ti O Ti O Sc Sc O O O Sc O O O O Sc O O Sc O", "tags": "100011010110110101000100011010111101001101001011100110001101101100100010121122221211212212122221111112212112212121122112222121111212211211122212111111111111111111111", "positions_angstrom": [[0.829, 2.54, 12.878], [0.661, 9.747, 8.288], [6.392, 0.08, 6.023], [7.056, 6.276, 7.913], [7.966, 9.743, 13.857], [6.698, 4.09, 9.67], [3.548, 4.322, 8.535], [1.33, -0.07, 14.92], [1.014, 5.761, 5.665], [7.996, 10.032, 10.657], [0.8, 4.373, 14.754], [2.032, 4.522, 5.964], [0.804, 7.953, 14.227], [6.539, 10.179, 9.916], [0.21, 8.219, 6.17], [1.67, 9.66, 10.842], [8.786, 9.761, 7.013], [3.443, 5.488, 9.626], [6.623, 9.384, 8.438], [3.448, 2.837, 9.182], [7.683, 5.137, 8.844], [2.416, 4.486, 14.495], [4.848, 4.446, 7.566], [6.923, 8.059, 6.088], [3.56, 4.6, 5.312], [10.067, 6.612, 9.578], [8.398, 6.955, 14.56], [0.083, 6.417, 8.077], [1.932, 9.499, 9.27], [8.781, 2.547, 8.038], [3.037, 7.267, 11.528], [3.231, 5.419, 15.485], [6.968, 6.194, 14.552], [8.455, 0.736, 17.556], [0.452, 0.403, 5.91], [3.076, 8.417, 15.702], [10.4, 6.648, 6.466], [6.131, 1.59, 6.591], [0.937, 6.438, 10.473], [9.022, 3.728, 13.452], [1.228, 3.154, 5.515], [2.436, 2.796, 12.824], [7.602, 1.926, 7.15], [0.953, 1.858, 6.476], [9.49, 8.088, 9.871], [5.069, 4.354, 5.959], [8.806, 5.657, 9.913], [5.396, 9.585, 10.918], [8.605, 2.256, 9.628], [2.431, 1.623, 7.086], [10.278, 2.245, 7.53], [2.0, 9.032, 14.638], [7.157, 2.632, 10.317], [3.51, 1.493, 8.278], [5.62, 2.829, 5.639], [5.017, 1.381, 7.744], [-0.127, 3.165, 14.07], [7.429, 3.412, 13.389], [8.871, 6.285, 5.98], [2.585, 6.762, 10.109], [3.259, 1.787, 11.968], [7.275, 6.494, 6.321], [2.528, 7.987, 8.997], [8.662, 8.628, 11.177], [2.263, 4.556, 7.576], [8.531, 4.134, 7.906], [6.266, 1.311, 9.935], [10.399, 9.663, 6.843], [6.222, 5.468, 5.566], [3.064, 0.186, 9.087], [7.443, 7.792, 11.784], [7.186, 9.444, 6.902], [6.505, 8.412, 19.524], [3.084, 9.406, 23.33], [3.157, 8.369, 19.237], [8.287, 7.3, 19.247], [8.32, 1.759, 21.328], [6.58, 6.966, 23.284], [6.586, 9.408, 23.332], [4.831, 3.007, 22.912], [4.9, 2.07, 19.241], [6.583, 0.348, 21.807], [6.647, 3.145, 19.382], [6.82, 0.648, 19.643], [3.082, 1.713, 23.279], [-0.441, 9.711, 17.939], [3.086, 5.593, 21.806], [8.333, 9.729, 21.518], [3.5, 0.698, 16.174], [3.081, 4.156, 23.338], [-0.416, 8.332, 19.477], [1.326, 1.753, 21.327], [-0.414, 4.153, 23.342], [8.328, 7.007, 21.326], [4.835, 9.73, 21.515], [-0.302, 3.228, 19.307], [4.848, 0.382, 18.22], [8.272, 8.663, 17.772], [1.374, 1.95, 19.184], [6.546, 5.837, 19.53], [8.399, 3.51, 17.62], [4.836, 8.258, 22.904], [4.829, 1.756, 21.324], [4.564, 7.054, 15.942], [6.581, 4.158, 23.342], [8.412, 2.03, 19.152], [9.578, 9.562, 15.792], [-0.424, 1.711, 23.282], [8.33, 3.008, 22.916], [4.839, 7.292, 19.238], [4.835, 4.477, 21.522], [2.863, 0.554, 19.603], [6.583, 5.596, 21.812], [3.038, 5.834, 19.671], [6.404, 5.728, 16.02], [1.337, 8.255, 22.905], [-0.413, 5.59, 21.809], [6.634, -0.603, 17.983], [1.157, 5.63, 17.828], [1.342, 7.002, 21.32], [6.576, 1.715, 23.285], [3.09, 6.964, 23.278], [8.334, 4.481, 21.53], [1.348, 7.227, 19.167], [3.083, 0.344, 21.804], [3.059, 4.503, 18.034], [-0.472, 5.833, 19.722], [8.51, 5.903, 17.782], [-0.419, 0.627, 19.611], [-0.408, 6.961, 23.276], [2.731, 9.173, 13.187], [1.335, 4.475, 21.519], [8.334, 8.26, 22.91], [5.022, -0.023, 13.419], [6.473, 0.1, 16.026], [-0.416, 9.402, 23.335], [6.691, 4.608, 17.883], [3.041, -0.587, 17.777], [3.115, 3.14, 19.523], [1.331, 9.727, 21.516], [-0.418, 0.343, 21.809], [1.332, 3.007, 22.912], [1.22, 0.584, 17.625], [4.836, 7.006, 21.32], [5.785, 7.351, 14.26], [5.118, 1.087, 15.032], [-0.534, 4.756, 18.208], [6.789, 4.903, 13.584], [9.341, 8.537, 14.304], [1.727, 3.084, 17.387], [1.332, 8.125, 12.152], [8.321, 0.714, 15.4], [6.955, 2.31, 14.492], [9.819, 8.704, 12.335], [1.265, 8.6, 17.654], [3.683, -0.154, 11.843], [4.53, 5.993, 17.677], [2.883, 2.817, 14.52], [-0.424, 2.038, 15.179], [7.13, 2.82, 11.915], [6.31, 8.966, 12.928], [5.109, 8.43, 17.347], [4.876, 3.448, 17.62], [1.671, 1.574, 15.887], [2.655, 4.452, 12.854]]}, "run_times": ["melt and quench of 2 cells with the learned potential PET-MAD, 64 runs (165 atoms): 2,443 to 5,454 s each on 4 vCPUs (AMD EPYC, Intel Xeon).", "r²SCAN relaxation, 128 runs (165 atoms): 82 to 1,142 s each on 16 vCPUs (AMD EPYC, Intel Xeon).", "HSE06 single point, 4 runs (165 atoms): 401 to 666 s each on 16 vCPUs (AMD EPYC)."]}